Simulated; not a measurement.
{"formula": "Sc3Cu2", "space_group": "P4/mmm", "property": "Bader charges", "method": {"name": "r²SCAN, with Bader's analysis of the density", "program": "our DFT code", "known_error": "In our tests on over 100 crystals, our DFT code's and VASP's mean charges of an element differed by 0.01 e in the median, and by about 0.3 e at most, in perchlorates, where our DFT code's match a calculation with all the electrons."}, "notes": ["Sites are numbered by element in the order of the structure's list, and are given only where an element's atoms differ by 0.05 e or more.", "A Bader charge is not an oxidation state: in a salt it's usually smaller, and in an alloy it also counts how the atoms share the space.", "Our own script averages the atoms' charges, and gives any maximum of the density on a bond between two like atoms of a non-metal or metalloid to those atoms.", "Electrons between the atoms, as in an electride, count as an atom's unless the density has a maximum there.", "The remaining notes are on the crystal's structure and ground state.", "r²SCAN can give a metal moments that are too large, or that the real one lacks, and can choose the wrong order."], "structure": {"cell": {"a": 3.241, "c": 17.744}, "sites": [["Sc", "1a", 0, 0, 0], ["Sc", "1d", 0.5, 0.5, 0.5], ["Sc", "2g", 0, 0, 0.1825], ["Sc", "2g", 0, 0, 0.3644], ["Cu", "2h", 0.5, 0.5, 0.09], ["Cu", "2h", 0.5, 0.5, 0.275]], "relaxed_in": "r²SCAN", "starting_structure": "a calculated one from the Alexandria database"}, "values": {"mean_charges_e": {"Sc": 1.13, "Cu": -1.62}, "charges_of_unlike_sites_e": {"Sc1": 1.49, "Sc2": 0.27, "Sc3": 1.5, "Sc4": 1.02, "Cu1": -1.5, "Cu2": -1.74}, "mean_basin_volumes_Å3": {"Sc": 14.9, "Cu": 23.5}, "electrons_outside_the_atoms_per_formula_unit": 0.16}, "ground_state": {"method": "r²SCAN", "program": "our DFT code", "energy_above_hull_meV_per_atom": 33, "magnetic_order": "antiferromagnetic"}, "notes_on_the_results": {"notes": ["The density has maxima away from the nuclei, whose 0.16 electrons per formula unit belong to no atom."]}, "run_times": {"this_property": ["Our DFT code, r²SCAN single point with Bader charges, 2 runs (20 atoms, 256 k-points, spin-polarised): 38 to 61 s each on 16 vCPUs (AMD EPYC)."]}}